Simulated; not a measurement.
{"formula": "CuFeSe2", "space_group": "P-42m", "property": "infrared spectrum", "method": {"name": "r²SCAN, from the harmonic vibrations at Γ and the Born charges, with those charges from Berry phases, and with the electronic permittivity in PBEsol+U (U = 3.5 eV on Fe)", "program": "dft", "known_error": "In our tests of r²SCAN on 200 measured infrared and Raman lines of 41 crystals, half of the frequencies were within 1.6% and nine in ten within 7%, soft ones worst, but no intensity was compared with a measurement; none of those tests was on a magnet."}, "notes": ["By symmetry, the optical modes are 2A1 + B1, seen in Raman spectra alone; 4B2 + 6E, seen in both Raman and infrared spectra; and 2A2, seen in neither.", "Only a few kinds of bond are examined in naming a mode's motion, so it may also stretch others.", "The lines are at their harmonic, transverse frequencies. Stability away from Γ wasn't calculated. Intensities are areas, averaged over directions and for a mole of the formula as it's written. A relative one has the largest as 100, and is null where symmetry forbids the line. Brackets give the direction of the field that is absorbed. Only the main shares of the kinetic energy are given.", "The remaining notes are on the crystal's structure and ground state.", "A real form can lie above another if it is made at high pressure or temperature. DFT can also misrank two forms, as r²SCAN puts rutile above anatase, and hcp Co above bcc.", "r²SCAN's large moments can open a gap in a chalcogenide or pnictide of Fe, Co or Ni that is really a metal, as FeSe is, though a real gap may also be over twice as wide.", "r²SCAN can choose the wrong magnetic order, or give one to a crystal that really has none."], "caution": "Some of these results are doubtful; see the notes after them.", "values": {"infrared_active_lines": 10, "strongest_line_cm-1": 248, "its_intensity_km_per_mol": 394, "total_intensity_km_per_mol": 560, "highest_polar_longitudinal_frequency_cm-1": 265, "lines": [{"frequency_cm-1": 72, "symmetry": "E (⊥ c)", "relative_intensity": 0, "raman_active": true, "kinetic_energy": "Se 44%, Cu 37%, Fe 19%"}, {"frequency_cm-1": 81, "symmetry": "B2 (∥ c)", "relative_intensity": 1, "raman_active": true, "kinetic_energy": "Se 54%, Cu 46%"}, {"frequency_cm-1": 88, "symmetry": "A2", "relative_intensity": null, "raman_active": false, "kinetic_energy": "Se 55%, Fe 45%"}, {"frequency_cm-1": 113, "symmetry": "E (⊥ c)", "relative_intensity": 0, "raman_active": true, "kinetic_energy": "Se 60%, Cu 30%"}, {"frequency_cm-1": 122, "symmetry": "B2 (∥ c)", "relative_intensity": 2, "raman_active": true, "kinetic_energy": "Cu 76%", "motion": "stretches Cu–Se"}, {"frequency_cm-1": 139, "symmetry": "E (⊥ c)", "relative_intensity": 0, "raman_active": true, "kinetic_energy": "Cu 59%, Se 21%, Fe 20%", "motion": "stretches Cu–Se"}, {"frequency_cm-1": 176, "symmetry": "A1", "relative_intensity": null, "raman_active": true, "kinetic_energy": "Se 100%", "motion": "stretches Cu–Se"}, {"frequency_cm-1": 181, "symmetry": "E (⊥ c)", "relative_intensity": 9, "raman_active": true, "kinetic_energy": "Se 55%, Cu 42%", "motion": "stretches Cu–Se"}, {"frequency_cm-1": 187, "symmetry": "A1", "relative_intensity": null, "raman_active": true, "kinetic_energy": "Se 100%"}, {"frequency_cm-1": 191, "symmetry": "B2 (∥ c)", "relative_intensity": 0, "raman_active": true, "kinetic_energy": "Cu 50%, Se 47%", "motion": "stretches Cu–Se"}, {"frequency_cm-1": 194, "symmetry": "B1", "relative_intensity": null, "raman_active": true, "kinetic_energy": "Se 100%", "motion": "stretches Fe–Se"}, {"frequency_cm-1": 236, "symmetry": "A2", "relative_intensity": null, "raman_active": false, "kinetic_energy": "Fe 55%, Se 45%", "motion": "stretches Fe–Se"}, {"frequency_cm-1": 248, "symmetry": "E (⊥ c)", "relative_intensity": 100, "raman_active": true, "kinetic_energy": "Fe 60%, Se 39%", "motion": "stretches Fe–Se"}, {"frequency_cm-1": 256, "symmetry": "B2 (∥ c)", "relative_intensity": 14, "raman_active": true, "kinetic_energy": "Fe 64%, Se 31%", "motion": "stretches Fe–Se"}, {"frequency_cm-1": 256, "symmetry": "E (⊥ c)", "relative_intensity": 15, "raman_active": true, "kinetic_energy": "Fe 68%, Se 24%", "motion": "stretches Fe–Se"}]}, "structure": {"cell": {"a": 5.53, "c": 5.45}, "sites": [["Cu", "1a", 0, 0, 0], ["Cu", "1c", 0, 0, 0.5], ["Fe", "2e", 0.5, 0, 0], ["Se", "4n", 0.2599, 0.2599, 0.2549]], "relaxed_in": "r²SCAN", "starting_structure": "a measured one from the Crystallography Open Database"}, "ground_state": {"method": "r²SCAN", "program": "dft", "energy_above_hull_meV_per_atom": 25, "magnetic_order": "antiferromagnetic"}, "notes_on_the_results": {"notes": ["HSE06 gave no electronic permittivity. The response to a field didn't converge with the k-points of our usual mesh, and no finer one was run. So PBEsol stood in for HSE06, with a U of 3.5 eV on Fe. In our tests PBEsol+U's value was 8 to 34% above HSE06's in seven magnets, and 81% in one with a narrow gap, so it doesn't compare well with another crystal's in HSE06.", "The Born charges, as means over directions and each element's atoms, are 0.62 for Cu, 2.25 for Fe and −1.43 for Se. A line's dipole needn't follow from the mean Born charges, since their principal values run from 0.19 to 0.97 for Cu, from 1.25 to 3.54 for Fe and from −2.74 to −0.51 for Se.", "The remaining notes are on the crystal's structure and ground state.", "The crystal's relaxation began in space group P-42c with 16 atoms in the primitive cell, and ended within 0.03 Å of the higher symmetry of space group P-42m.", "The crystal lies 25 meV per atom above another structure of this formula, one from our own calculations in space group P-42m too but with its atoms arranged differently."]}, "run_times": {"this_property": ["r²SCAN finite-difference Γ-point phonons with their ground state (16 atoms, 128 k-points, spin-polarised): 32 min on 16 vCPUs (AMD EPYC).", "r²SCAN single point with Berry-phase polarisation, 14 runs (16 atoms, 196 k-points, spin-polarised): 2.3 to 11 min each on 16 vCPUs (AMD EPYC), summing to 92 min.", "HSE06 single point (16 atoms, 32 k-points, spin-polarised): 91 s on 16 vCPUs (AMD EPYC).", "HSE06 DFPT permittivity and Born charges with their ground state (16 atoms, 32 k-points, spin-polarised): 50 min on 32 vCPUs (AMD EPYC).", "PBEsol+U single point, 4 runs (16 atoms, spin-polarised): from 17 s (16 k-points, light settings) to 93 s (128 k-points) on 4 vCPUs (AMD EPYC), summing to 2.6 min.", "PBEsol+U search for the lowest filling of the orbitals (16 atoms, 8 k-points, spin-polarised, light settings): 20 s on 4 vCPUs (AMD EPYC).", "PBEsol+U single point with band energies, 2 runs (16 atoms, 128 k-points, spin-polarised): 27 s (bands at 9 k-points) and 71 s (bands at 98 k-points) on 16 vCPUs (AMD EPYC).", "PBEsol+U DFPT permittivity and Born charges with their ground state (16 atoms, 128 k-points, 400-point k-mesh for the field's response in a reduced basis, spin-polarised): 16 min on 32 vCPUs (Intel Xeon).", "Together these used 69 vCPU-hours."]}}